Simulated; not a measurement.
{"material": "amorphous Al₆₀Si₄₀ oxynitride with 31% N", "nominal_atomic_percent": {"Al": 24.27, "N": 18.46, "O": 41.09, "Si": 16.18}, "how_its_cells_were_made": "The learned potential PET-MAD-S 1.6 cooled 6 melts of about 100 atoms (starting temperature 3800 to 4200 K) at 84 to 92 K/ps, with its pressure corrected to DFT's, to 45% of their starting temperature, and then to 300 K in a few ps. VASP, in r²SCAN+rVV10 without spin, then relaxed each glass's atoms and volume at 0 K. Springs kept the hot anions from pairing. So fast a quench leaves more disorder than a real glass has, and the composition may really crystallise or unmix.", "cell": "Number 3 of 6. One cell's values scatter about the glass's.", "atoms_in_the_cell": {"Al": 24, "N": 18, "O": 41, "Si": 16}, "structure": {"method": "A learned potential's quench, last relaxed in r²SCAN+rVV10 by our DFT code.", "cubic_cell_side_angstrom": 10.253, "positions_angstrom": {"Al": [[5.9, 9.04, 1.53], [9.5, 1.52, 1.11], [0.08, 7.34, 3.63], [3.65, 1.7, 5.11], [0.59, 8.74, 5.85], [4.2, 1.5, 0.25], [3.56, 2.68, 2.65], [1.81, 3.01, 7.36], [5.33, 3.45, 7.89], [0.32, 9.47, 9.28], [7.61, 5.43, 9.21], [8.14, 2.36, 5.29], [6.06, 3.84, 4.23], [8.72, 7.77, 0.71], [5.02, 6.71, 10.18], [5.66, 6.62, 3.31], [1.06, 7.51, 0.84], [0.28, 6.6, 8.3], [9.38, 4.29, 4.09], [2.69, 5.44, 1.45], [6.32, 8.07, 7.57], [3.22, 7.68, 7.84], [3.39, 9.38, 10.07], [6.5, 2.47, 0.27]], "N": [[0.24, 5.68, 4.26], [0.37, 0.82, 2.42], [8.22, 1.07, 6.61], [7.8, 4.2, 5.21], [5.36, 9.92, 7.53], [10.01, 7.73, 9.63], [3.9, 5.3, 0.02], [9.41, 0.36, 9.96], [2.41, 7.14, 2.06], [5.27, 2.18, 1.72], [7.56, 6.88, 6.54], [1.67, 9.39, 0.37], [2.09, 6.43, 8.46], [9.77, 2.55, 4.49], [3.83, 4.44, 7.47], [6.23, 9.99, 3.02], [4.48, 7.96, 3.92], [5.5, 5.3, 5.28]], "O": [[6.62, 8.94, 5.42], [0.51, 1.89, 7.55], [6.9, 2.19, 3.96], [7.62, 9.24, 8.22], [2.83, 4.17, 2.51], [2.78, 6.01, 5.45], [7.43, 9.03, 0.56], [9.3, 8.33, 4.83], [9.53, 5.11, 8.92], [5.93, 2.17, 6.88], [3.14, 1.69, 6.81], [8.72, 4.3, 2.46], [2.24, 1.84, 4.05], [5.04, 2.69, 9.45], [1.54, 8.2, 4.38], [0.46, 0.31, 5.33], [2.74, 1.57, 1.29], [7.32, 7.11, 3.71], [2.79, 9.72, 2.76], [7.18, 4.1, 0.21], [4.77, 10.02, 0.63], [1.76, 3.83, 9.06], [2.72, 9.23, 7.2], [7.7, 1.63, 1.48], [5.52, 7.31, 1.53], [6.98, 1.17, 9.22], [6.44, 6.83, 9.07], [9.98, 3.04, 0.38], [6.19, 4.94, 2.66], [4.09, 8.0, 9.36], [7.95, 6.21, 0.77], [4.4, 0.18, 5.04], [3.34, 0.63, 9.07], [4.64, 7.07, 6.99], [0.08, 9.55, 7.45], [4.49, 2.93, 4.23], [1.1, 4.31, 6.47], [1.0, 5.47, 0.64], [9.9, 7.8, 2.01], [6.79, 4.59, 7.77], [0.52, 7.0, 6.55]], "Si": [[1.8, 0.24, 1.72], [7.77, 7.79, 5.11], [7.91, 10.07, 9.57], [1.18, 5.67, 5.63], [0.62, 1.44, 4.01], [4.15, 5.65, 6.23], [9.89, 0.79, 6.8], [5.38, 9.36, 4.37], [3.76, 0.24, 7.5], [6.68, 0.79, 7.45], [7.53, 4.9, 1.66], [2.88, 8.17, 3.3], [0.37, 4.29, 9.96], [6.47, 1.36, 2.63], [2.99, 5.08, 8.89], [7.02, 5.3, 6.21]]}}, "density": {"method": "The volume that VASP's r²SCAN+rVV10 gave after the learned potential's quench.", "known_error": "It was 4% from the measured density (root mean square) in 45 oxide glasses and dense films.", "g_per_cm3": 3.09}, "thermal_conductivity": {"method": "Calculated by the harmonic theory of Allen and Feldman, in r²SCAN+rVV10 without spin, by our plane-wave PAW DFT code. That relaxed the cell's atoms again at its volume, to 0.003 eV/Å, and found its force constants by perturbation theory, at 500 eV and Γ. They were interpolated to 4×4×4 wavevectors, with the long-ranged forces of the Born charges. A mode's diffusivity sums its couplings to the others by the heat flux, and we gave that sum's delta function a Gaussian's standard deviation of 1.6 meV, which is four spacings of the lower half of the modes. The modes have Bose–Einstein statistics, and the structure is frozen at every temperature. Anharmonicity, the long free paths of sound waves, any electrons' heat and a film's interfaces are left out.", "known_error": "It usually reads low, and it failed its check on films. For about 55 bulk oxide glasses at room temperature, it gave a median 0.8 of the measured value, and 0.65 to 1.1 for eight in ten. About a quarter of those were measured as diffusivities, which we multiplied by our own heat capacities. For 19 oxide and nitride films the median was 0.8 too, but that range was 0.5 to 1.6, and it predicted the changes between one laboratory's films no better than assuming none. In–Zn and In–Ga–Zn oxides read 0.45 to 0.75, and no oxide of Hf or Zr could be checked. Other temperatures are nearly unchecked, and the cold values can be much lower still, as Si₃N₄'s was at 100 K.", "cautions": ["Some of these results are doubtful; see the notes after them."], "at_300_k_w_per_m_k": 1.35, "along_x_y_and_z_at_300_k_w_per_m_k": [1.32, 1.38, 1.35], "by_temperature_w_per_m_k": {"100 K": 0.516, "150 K": 0.818, "200 K": 1.05, "250 K": 1.22, "300 K": 1.35, "400 K": 1.52, "500 K": 1.62, "600 K": 1.68}, "notes_on_the_results": {"cautions": ["In this cell, halving or doubling the Gaussian changes the value at 100 K by 12%."]}}, "dielectric_response": {"method": "Perturbation theory in r²SCAN+rVV10 by our DFT code, on a shifted 2×2×2 mesh, with the ions' part from the harmonic modes at Γ. One soft mode can dominate that part in a cell.", "known_error": "These weren't themselves checked against measurements. In 356 oxide cells both constants were a median 2% above those of a method in VASP, whose static constant erred by about 25% against measured oxides. That one was 1.6 to 1.8 times too high for five of nine films with much La or Zr, and only 0.4 to 0.6 of the four highest measured constants, those of Nb₂O₅, SrTa₂O₆, LaLuO₃ and a bismuth borate.", "electronic_dielectric_constant": 3.17, "static_dielectric_constant": 8.73, "mean_born_charges_e": {"Al": 2.81, "N": -2.21, "O": -1.92, "Si": 3.2}}, "run_times": ["r²SCAN+rVV10 relaxation, perturbation theory with a field and Allen–Feldman sums in our DFT code (99 atoms): 337 s on 16 vCPUs (AMD EPYC)."]}